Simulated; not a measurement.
{"formula": "AgCo(SeO4)2", "space_group": "C2/m", "property": "magnetocrystalline anisotropy and orbital moments", "method": {"name": "r²SCAN with spin–orbit coupling, by second variation with a local stand-in for r²SCAN's exchange–correlation kernel in the spins' response", "program": "dft", "known_error": "On insulators with first-row d³ or high-spin d⁵ ions in our tests, it missed the measured anisotropy by up to 0.35 meV per magnetic atom."}, "notes": ["The finest k-mesh has 1,152 points, with 175 empty bands and a smearing of 0.1 eV.", "An element's sites are numbered as they come in the structure.", "The remaining notes are on the crystal's structure and ground state.", "r²SCAN+U can choose the wrong magnetic order, or give one to a crystal that really has none."], "caution": "Some of these results are doubtful; see the notes after them.", "structure": {"cell": {"a": 8.235, "b": 5.525, "c": 7.002, "beta": 92.13}, "sites": [["Ag", "2a", 0, 0, 0], ["Co", "2c", 0, 0, 0.5], ["Se", "4i", 0.3514, 0, 0.2698], ["O", "4i", 0.2392, 0, 0.4572], ["O", "4i", 0.2542, 0, 0.0595], ["O", "8j", 0.0306, 0.2556, 0.7232]], "relaxed_in": "r²SCAN+U (U = 2.3 eV on Co)", "starting_structure": "a calculated one, made by putting other elements into a structure from the Materials Project or the Crystallography Open Database and relaxing it with the learned potential PET-OMat"}, "values": {"anisotropy_constant_MJ_per_m3": null}, "ground_state": {"method": "r²SCAN+U", "program": "dft", "energy_above_hull_meV_per_atom": 4, "magnetic_order": "antiferromagnetic"}, "notes_on_the_results": {"notes": ["None of the figures below is given as a value, since r²SCAN loses the gap that the crystal has in its ground state.", "Spin–orbit coupling is added to the collinear state by second variation. In r²SCAN the spin moments within atomic spheres are Ag ±0.37, Co ±2.69, O1 ±0.04, O2 ±0.06, O3 ±0.05 μB. This calculation leaves out the U, so its moments and gap differ from the ground state's. The magnetic atoms are taken to be those of Ag and Co.", "The easiest direction comes out as [4 0 −1]. Spins along b cost 0.113 meV per magnetic atom more, and along [0.22 0 1], the hardest, 0.431. The barrier between the first two is K = 0.227 MJ/m³, to within about 0.055 from the k-points and their smearing.", "Orbital moments within atomic spheres, in second variation, with the spins along [4 0 −1] and then along b, and positive where parallel to the atom's spin: Ag 0.030 and 0.108; Co 0.094 and 0.085; O2 0.000 and −0.003 μB.", "In the calculated order, spins are parallel out to 3.50 Å, and opposed in all of the Ag–Ag pairs at 4.96 Å and in all of the Co–Co pairs at 4.96 Å. The real crystal's pattern can be another.", "The remaining notes are on the crystal's structure and ground state.", "The crystal has moments on Ag, which has no U, and in our tests on such compounds the gap in r²SCAN+U was typically a third of HSE06's."]}, "run_times": {"this_property": ["r²SCAN single point with force-theorem magnetic anisotropy, stopped by an error (24 atoms, 54 k-points, spin-polarised): 4.5 min on 16 vCPUs (AMD EPYC).", "r²SCAN single point with force-theorem magnetic anisotropy, 3 runs (24 atoms, spin-polarised): from 2.4 min (144 k-points) to 12 min (144 k-points, 1,152-point k-mesh for the non-self-consistent bands) on 16 vCPUs (AMD EPYC), summing to 19 min.", "pymatgen, Ewald sums of magnetic dipoles: 1 s on 4 vCPUs (Intel Xeon).", "Together these used 6.2 vCPU-hours."]}}